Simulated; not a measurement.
{"formula": "MgTi2O5", "space_group": "Cmcm", "property": "point defect", "of": {"defect": "Al on Mg's site"}, "method": {"name": "HSE06 supercell at one k-point, with the atoms held where r²SCAN left them after a search in PBEsol, and corrected for its size", "program": "VASP 6.6.1, with our DFT code for the band gap and the permittivities, and pydefect 0.10.1 for the correction", "known_error": "Twenty donors' levels were 0.13 eV from measured ones on average, but the eight deeper than 0.1 eV were 0.3 off and the worst 1.2."}, "notes": ["Charges from +1 to −1 were calculated, in a supercell of 80 atoms whose images lie 9.7 Å apart. There, at one mean-value k-point, away from Γ, VASP relaxed eight defect structures with PBEsol, and then, with r²SCAN, the best at each charge that the defect held. A relaxation stops, often at its first step in the second functional, once it is predicted to gain under 4 meV more in the first or 8 meV in the second, and that gain is counted. One that runs out of steps may have up to 50 meV left. The size correction (after Kumagai and Oba) uses a static permittivity of 19 to 27 by axis.", "Only the nearest neighbours are listed, so longer bonds may be left out.", "In such a compound of Ti, HSE06's gap may be too wide as well as too narrow, and the levels' depths err with it.", "The remaining notes are on the crystal's structure and ground state.", "In a wide-gap oxide of Ti, V, Nb, Ta, Mo or W, the gap in r²SCAN is typically 0 to 15% below the measured edge of absorption, by our tests."], "caution": "Some of these results are doubtful; see the notes after them.", "values": {"host_band_gap_eV": 4.48, "stable_charges": null, "transition_levels": [{"charges": "+1/0", "above_valence_band_eV": null, "below_conduction_band_eV": null}]}, "structure": {"cell": {"a": 3.729, "b": 9.725, "c": 10.015}, "sites": [["Mg", "4c", 0, 0.196, 0.25], ["Ti", "8f", 0, 0.1328, 0.5672], ["O", "4c", 0, 0.7832, 0.25], ["O", "8f", 0, 0.0465, 0.113], ["O", "8f", 0, 0.3137, 0.0623]], "relaxed_in": "r²SCAN", "starting_structure": "a calculated one from the Materials Project"}, "ground_state": {"method": "r²SCAN", "program": "our DFT code", "energy_above_hull_meV_per_atom": 0, "magnetic_order": "none"}, "notes_on_the_results": {"notes": ["VASP then ran HSE06 on two of the defect's structures and on the perfect cell, with the atoms held. Those are the states that were stable in r²SCAN or might become so, and the hybrid hasn't tested any other charge. The valence-band top is the perfect cell's highest level, moved by r²SCAN's step from its k-point to the true top, and the gap of 4.5 eV is HSE06's by our DFT code.", "The study in r²SCAN has these doubts. An electron traps itself beside it by 0.36 eV, and in the perfect crystal by 0.24 eV, so the defect hardly binds it, and the energy and levels at a charge of 0 aren't counted. The hybrid ran only on its structures, so a level beside a charge of 0 isn't settled here either.", "As the Fermi level rises through the gap, the defect's charge seems to go from +1 to 0. (+1/0) isn't settled, and came out 4.18 eV above the valence-band top and 0.30 eV below the conduction-band bottom. No negative state was found to be stable in the gap (but no starting structure put a second electron into the first one's distortion).", "Counting from the valence-band top, the study from r²SCAN's energies, in the same gap, has (+1/0) at 4.12 eV. That study's energy at a charge of 0 isn't plain r²SCAN's, whose self-interaction tends to spread a carrier. The trapped electron's energy is taken from its orbital, as calculated in the same structure without that carrier. Not all of that study's levels are settled.", "At a charge of +1, it has 6 O at 1.87 to 2.16 Å, where Mg had 6 O at 2.00 to 2.20 Å. At a charge of 0, with one unpaired electron and 60% of the atoms' spin on one Ti, it has 6 O at 1.85 to 2.20 Å, where Mg had 6 O at 2.00 to 2.20 Å.", "At a charge of 0, HSE06 leaves a force of 0.8 eV/Å, net of any in the perfect cell, on an atom, so that state might gain up to some tenths of an eV by relaxing. With self-interaction taken out, the study in r²SCAN traps an electron 0.36 eV from the conduction-band bottom, at a charge of 0. Methods can differ by half an eV or more on such a carrier, even on one structure."]}, "run_times": {"this_property": ["Our DFT code, r²SCAN single point (16 atoms, 48 k-points): 5 s on 4 vCPUs (AMD EPYC).", "Our DFT code, HSE06 single point with band energies (16 atoms, 30 k-points, bands at 3 k-points): 40 s on 16 vCPUs (AMD EPYC).", "Our DFT code, r²SCAN single point with band energies (16 atoms, 108 k-points, bands at 4 k-points): 7 s on 4 vCPUs (AMD EPYC).", "Our DFT code, r²SCAN DFPT Γ-point phonons, permittivity and Born charges with their ground state (16 atoms, 48 k-points, further k-points of its own for the field's response): 28 s on 16 vCPUs (AMD EPYC).", "pydefect, finite-size charge corrections, 15 runs: 2 to 4 s each on 4 vCPUs (AMD EPYC), summing to 43 s.", "Its runs, timed or not, include those on the perfect crystal, and the semilocal search for the defect's structures."]}}